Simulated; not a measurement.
{"formula": "Zr2Pd9Ga", "space_group": "P4/mmm", "property": "relaxed structure and formation energy", "method": {"name": "r²SCAN", "program": "dft", "known_error": "On alloys and other crystals with few anions or none in our tests, it missed measured formation enthalpies by 0.05 eV per atom and volumes by 1.5% on average. Its competing phases and elements may have used any of our builds. Put on one zero, their energies agreed within 0.13 meV per atom in nine of ten, but about one magnetic run in fifty ended in another state."}, "notes": ["A learned potential took the relaxation's first steps, and DFT finished it. No distortion of lower symmetry was looked for, except any that an order of spins or orbitals brings, so the crystal may be unstable against one.", "The hull is built from a list of measured and predicted phases of these elements, in the same method. Most of those were relaxed by a learned potential and then loosely by DFT, which in a few left the potential's cell as it was.", "In our tests the cohesive energies of 22 transition metals missed by 0.4 eV per atom on average, and a compound carries its elements' errors in proportion.", "The states at the Fermi level are averaged over about 0.1 eV.", "A label such as Pd1 counts that element's sites, in the structure's order.", "The formation energy is relative to ω-Zr (lower in r²SCAN than its usual form), fcc Pd (ferromagnetic in r²SCAN, unlike the real metal; the moments lower that metal by about 10 meV per Pd atom) and α-Ga.", "Our list of phases has no other structure of this formula, so none was compared."], "values": {"formation_energy_eV_per_atom": -0.743, "energy_above_hull_meV_per_atom": 0, "cohesive_energy_eV_per_atom": 5.0, "band_gap_eV": 0.0, "states_at_fermi_level_per_eV_per_atom": 0.2, "unenhanced_sommerfeld_coefficient_mJ_per_K2_per_mol_of_atoms": 0.48, "density_g_per_cm3": 10.76, "volume_Å3_per_atom": 15.56, "magnetic_order": "none", "dimensions_of_bonding": 3, "is_polar": false, "nearest_neighbours_Å": {"Pd–Ga": 2.76, "Pd–Pd": 2.76, "Zr–Pd": 2.78}, "neighbours": {"Zr": "12 Pd (4 at 2.78, 4 at 2.81 and 4 at 2.85 Å) [cuboctahedron]", "Pd1": "8 Pd at 2.76 Å and 4 Ga at 2.81 Å [cuboctahedron]", "Pd2": "8 Pd (4 at 2.81 and 4 at 2.82 Å) and 4 Zr at 2.85 Å [cuboctahedron]", "Pd3": "4 Zr at 2.81 Å and 8 Pd at 2.82 Å [cuboctahedron]", "Pd4": "8 Pd (2 at 2.76, 4 at 2.81 and 2 at 2.82 Å), 2 Ga at 2.76 Å and 2 Zr at 2.78 Å [cuboctahedron]", "Ga": "12 Pd (8 at 2.76 and 4 at 2.81 Å) [cuboctahedron]"}, "shortest_distances_of_other_pairs_Å": {"Zr–Ga": 3.86, "Zr–Zr": 3.98, "Ga–Ga": 3.98}, "lowest_mixture_of_other_formulas": [{"formula": "ZrPd6Ga", "space_group": "P4/mmm", "share_of_atoms": 0.667, "formation_energy_eV_per_atom": -0.689, "structure_is_from": "Alexandria"}, {"formula": "ZrPd3", "space_group": "P6_3/mmc", "share_of_atoms": 0.333, "formation_energy_eV_per_atom": -0.847, "structure_is_from": "the Materials Project"}], "energy_above_that_mixture_meV_per_atom": -2}, "structure": {"cell": {"a": 3.975, "c": 11.815}, "sites": [["Zr", "2g", 0, 0, 0.3268], ["Pd", "1c", 0.5, 0.5, 0], ["Pd", "2e", 0, 0.5, 0.5], ["Pd", "2h", 0.5, 0.5, 0.3306], ["Pd", "4i", 0, 0.5, 0.1619], ["Ga", "1a", 0, 0, 0]], "relaxed_in": "r²SCAN", "before_relaxation": {"source": "a calculated one from the Alexandria database", "space_group": "P4/mmm", "cell": {"a": 4.012, "c": 11.924}, "sites": [["Zr", "2g", 0, 0, 0.3277], ["Pd", "1c", 0.5, 0.5, 0], ["Pd", "2e", 0, 0.5, 0.5], ["Pd", "2h", 0.5, 0.5, 0.3309], ["Pd", "4i", 0, 0.5, 0.1622], ["Ga", "1a", 0, 0, 0]]}}, "notes_on_the_results": {"notes": ["The relaxed crystal is itself among the listed phases, one from Alexandria.", "No lower state came from starting with parallel spins."]}, "run_times": {"relaxation_and_ground_state": ["The learned potential PET-MAD, first guess at the structure, which DFT may not use (12 atoms): 10 s on 4 vCPUs (Intel Xeon).", "r²SCAN single point, 5 runs (12 atoms): from 9 s (243 k-points, light settings) to 23 s (486 k-points) on 4 vCPUs (AMD EPYC), summing to 77 s.", "r²SCAN relaxation (12 atoms, 196 k-points, 6 steps): 8 s on 16 vCPUs (AMD EPYC).", "r²SCAN single point with band energies (12 atoms, 256 k-points, bands at 126 k-points): 13 s on 16 vCPUs (AMD EPYC).", "Together these used 11 vCPU-minutes."]}}